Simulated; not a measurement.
{"formula": "La3Zn3Ge2SbO14", "space_group": "P321", "property": "refractive index and optical absorption", "method": {"name": "r²SCAN by independent particles, moved to HSE06's gap, without excitons, local fields, phonons or spin–orbit coupling", "program": "dft", "known_error": "In our tests on 54 crystals with direct gaps over 1.2 eV, it missed the refractive index measured below the gap by 3% on average, while Abbe numbers were about a quarter too high, and absorption near the edge was often only half the measured."}, "notes": ["If p, d or f levels of Sb form a band edge, spin–orbit coupling mixes them, which can brighten a weak or forbidden transition, though not one that parity forbids, and can shrink the spread between polarisations. r²SCAN misplaces the f levels of La, so the transitions from or to them are unreliable.", "The remaining notes are on the crystal's structure and ground state.", "The gap in r²SCAN is typically 20 to 30% too narrow, by our tests."], "structure": {"cell": {"a": 8.328, "c": 5.238}, "sites": [["La", "3e", 0.4214, 0, 0], ["Zn", "3f", 0.7633, 0, 0.5], ["Ge", "2d", "1/3", "2/3", 0.5501], ["Sb", "1a", 0, 0, 0], ["O", "2d", "1/3", "2/3", 0.2169], ["O", "6g", 0.0837, 0.2238, 0.2192], ["O", "6g", 0.1516, 0.681, 0.6993]], "relaxed_in": "r²SCAN", "starting_structure": "a calculated one from the Materials Project"}, "values": {"refractive_index_at_long_wavelengths": 1.87, "electronic_permittivity": 3.5, "refractive_index_at_589_nm": 1.9, "refractive_index_at_589_nm_by_polarisation": {"across c": 1.9, "along c": 1.91}, "birefringence_at_long_wavelengths": 0.014, "birefringence_at_589_nm": 0.014, "abbe_number": 44, "onset_of_direct_absorption_at_1_per_μm_eV": 5.08, "onset_above_band_gap_eV": 0.32, "onset_of_direct_absorption_at_10_per_μm_eV": 6.04, "direct_absorption_at_589_nm_per_μm": 0, "efficiency_of_an_ideal_solar_cell_0.5_μm_thick_by_direct_absorption_percent": 0.0}, "ground_state": {"method": "r²SCAN", "program": "dft", "energy_above_hull_meV_per_atom": 3, "magnetic_order": "none"}, "notes_on_the_results": {"notes": ["Every transition is moved up by 1.18 eV, which makes the least direct gap 4.84 eV, as in HSE06. The band gap in HSE06 is 4.77 eV, and without phonons nothing is absorbed between the two.", "The transition across r²SCAN's least direct gap, at Γ, is weak: its Kane energy 2|p|²/m is 0.30 eV, as a mean over polarisations (0.45 across c and 0.00 along c). That is summed over the 2 transitions within about 0.03 eV of the lowest. The first transition at that point whose mean Kane energy is 1 eV or more lies 0.26 eV higher.", "Some polarisation reaches 1 per μm at 5.05 eV, and at 5.32 eV all of them do, a spread of 0.27 eV. By axis, it is first reached at 5.05 eV across c and 5.32 eV along c.", "Up to 12 eV, the mean ε₂, smoothed by 0.1 eV, has peaks of 4.3 at 9.3 eV and 4.0 at 11.0 eV.", "The onsets share the error of HSE06's gap. In our tests on crystals other than halides to which it gave 4 to 6 eV, HSE06 missed 14 measured band gaps by 0.4 eV on average, nearly always too narrow, and 28 edges of absorption by as much, either way."]}, "run_times": {"this_property": ["HSE06 single point with band energies (23 atoms, 36 k-points, bands at 3 k-points): 50 s on 16 vCPUs (AMD EPYC).", "r²SCAN single point with independent-particle optics (23 atoms, 72 k-points, 202 bands, k·p interpolation between the k-points): 99 s on 4 vCPUs (AMD EPYC).", "r²SCAN single point with independent-particle optics (23 atoms, 72 k-points, 1 k-point for the optics, 76 empty bands): 42 s on 4 vCPUs (AMD EPYC).", "Together these used 23 vCPU-minutes."]}}